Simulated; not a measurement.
{"formula": "NiAl2O4", "space_group": "Imma", "property": "a calculation that gave no result", "of": {"calculation": "a slab", "settings": {"faces": 3, "most_electrons": 3000, "hybrid_electrons": 1650, "states": true, "thickness": 12, "hybrid": true}, "face": "(0 1 3)"}, "method": {"name": "a slab, for the crystal as relaxed in r²SCAN+U (U = 2.4 eV on Ni)", "program": "dft"}, "notes": ["The remaining notes are on the crystal's structure and ground state.", "In our tests on oxides of divalent Mn or Ni, the gap in r²SCAN with a U was mostly too narrow, by up to 1.8 eV.", "r²SCAN+U can choose the wrong magnetic order, or give one to a crystal that really has none."], "caution": "The crystal's structure or ground state is in some doubt; see the notes after the results.", "structure": {"cell": {"a": 5.689, "b": 5.861, "c": 7.936}, "sites": [["Ni", "4e", 0, 0.25, 0.6344], ["Al", "4a", 0, 0, 0], ["Al", "4c", 0.25, 0.25, 0.25], ["O", "8h", 0, 0.0358, 0.2382], ["O", "8i", 0.2214, 0.25, 0.0096]], "relaxed_in": "r²SCAN+U (U = 2.4 eV on Ni)", "starting_structure": "a calculated one from the Materials Project"}, "ground_state": {"method": "r²SCAN+U", "program": "dft", "energy_above_hull_meV_per_atom": 60, "magnetic_order": "antiferromagnetic"}, "notes_on_the_results": {"notes": ["The slab of (0 1 3) gave no values. A run needed more time or memory than it was given.", "The remaining notes are on the crystal's structure and ground state.", "The crystal's relaxation began in space group Fd-3m with 14 atoms in the primitive cell, and didn't keep that symmetry.", "The crystal lies 60 meV per atom above another structure of this formula, one from OQMD in space group P4_122."]}, "run_times": {"this_calculation": ["The learned potential PET-OMat, first guess at the structure, which DFT may not use (28 atoms): 15 s on 4 vCPUs (Intel Xeon).", "The learned potential PET-OMat, screening and relaxations of candidate slabs, 7 runs: from 7 s (at most 96 atoms) to 10 min (at most 200 atoms, 6 faces) on 16 vCPUs, summing to 25 min.", "r²SCAN+U relaxation in a fixed cell, with its SCF unconverged (84 atoms, 6 k-points, spin-polarised, cell with vacuum): 12 min on 16 vCPUs (AMD EPYC).", "r²SCAN+U relaxation in a fixed cell (84 atoms, 6 k-points, spin-polarised, cell with vacuum, 7 steps): 57 min on 32 vCPUs (AMD EPYC).", "r²SCAN+U relaxation in a fixed cell (140 atoms, 6 k-points, spin-polarised, cell with vacuum, 7 steps): 1.9 h on 16 vCPUs (AMD EPYC).", "r²SCAN+U single point, 7 runs (spin-polarised): from 17 s (28 atoms, 4×4×4 k-mesh) to 55 min (140 atoms, 9 k-points, cell with vacuum) on 16 vCPUs (AMD EPYC), summing to 79 min.", "r²SCAN+U single point (28 atoms, 54 k-points, spin-polarised): 68 s on 4 vCPUs (AMD EPYC).", "r²SCAN+U single point, 5 runs (spin-polarised, cell with vacuum): from 24 min (84 atoms, 100 k-points) to 3.4 h (224 atoms, 8 k-points) on 32 vCPUs, summing to 6.6 h.", "r²SCAN+U single point with band energies (140 atoms, 9 k-points, bands at 20 k-points, spin-polarised, cell with vacuum): 81 min on 16 vCPUs (AMD EPYC).", "r²SCAN+U single point with band energies (28 atoms, 36 k-points, bands at 1 k-point, spin-polarised): 35 s on 4 vCPUs (AMD EPYC).", "r²SCAN+U single point, with its SCF unconverged (84 atoms, 16 k-points, spin-polarised, cell with vacuum): 20 min on 16 vCPUs (Intel Xeon).", "r²SCAN+U single point, with its SCF unconverged, 2 runs (224 atoms, spin-polarised, cell with vacuum): 50 min (6 k-points) and 2.4 h (8 k-points) on 32 vCPUs.", "r²SCAN+U single point, out of memory, 4 runs (224 atoms, spin-polarised, cell with vacuum): from 14 s (6 k-points) to 2.0 min (30 k-points) on 32 vCPUs, summing to 4.5 min.", "HSE06 single point with band energies (28 atoms, 36 k-points, bands at 1 k-point, spin-polarised): 4.4 min on 16 vCPUs (AMD EPYC).", "Together these used 437 vCPU-hours."]}}